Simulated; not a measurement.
{"formula": "Sb2OSe2", "space_group": "C2/m", "property": "spin–orbit splittings at the band edges", "method": {"name": "r²SCAN with spin–orbit coupling", "program": "dft", "known_error": "In our tests on 11 semiconductors with no atom heavier than tellurium, r²SCAN's split-off energies were typically 5% under the measured ones (in Carrier and Wei, arXiv:cond-mat/0403409), while its gaps are usually too narrow, and its spin splittings have had only one test against measurement (Sakano et al., arXiv:1205.3005)."}, "notes": ["The bands, and so the gap, were made self-consistent with spin–orbit coupling, with no atom moved.", "The crystal has an inversion, which with time reversal keeps every level twofold, so no band's spins are split.", "Coordinates of k are in the reciprocal axes of the conventional cell.", "The remaining notes are on the crystal's structure and ground state.", "Without spin–orbit coupling, a narrow gap in r²SCAN+rVV10 of a compound of Sb, Te, Hg or Tl can be too wide as well as too narrow."], "values": {"r²SCAN_gap_without_the_coupling_eV": 1.1, "r²SCAN_gap_with_the_coupling_eV": 1.05, "valence_top_at": "near k = (1, 0.28, −0.5)", "conduction_bottom_at": "zone-boundary point k = (1, 0, −0.5)", "valence_spin_splitting_meV": 0, "valence_spin_splitting_coefficient_α_eV_Å": 0, "conduction_spin_splitting_meV": 0, "conduction_spin_splitting_coefficient_α_eV_Å": 0}, "structure": {"cell": {"a": 11.375, "b": 4.107, "c": 10.526, "beta": 103.52}, "sites": [["Sb", "4i", 0.1144, 0, 0.3786], ["Sb", "4i", 0.2009, 0, 0.8713], ["O", "4i", 0.2586, 0, 0.0677], ["Se", "4i", 0.3462, 0, 0.4129], ["Se", "4i", 0.4131, 0, 0.8119]], "relaxed_in": "r²SCAN+rVV10", "starting_structure": "a guess, made by putting other elements into another crystal's structure, and relaxing or resizing it with learned potentials"}, "ground_state": {"method": "r²SCAN+rVV10", "program": "dft", "energy_above_hull_meV_per_atom": 6, "magnetic_order": "none"}, "notes_on_the_results": {"notes": ["Without the coupling, neither edge is a threefold level that lies clear of the other bands, so no split-off energy is given.", "The remaining notes are on the crystal's structure and ground state.", "The crystal's relaxation began in space group P-1 with 20 atoms in the primitive cell, and ended within 0.03 Å of the higher symmetry of space group C2/m."]}, "run_times": {"this_property": ["r²SCAN single point, 2 runs (10 atoms): 18 s (48 k-points) and 30 s (180 k-points) on 4 vCPUs (Intel Xeon).", "r²SCAN single point with band energies (10 atoms, 48 k-points, bands at 88 k-points): 5 s on 16 vCPUs (AMD EPYC).", "r²SCAN single point with band energies (10 atoms, 48 k-points, bands at 42 k-points): 22 s on 4 vCPUs (Intel Xeon).", "r²SCAN+SOC single point with band energies (10 atoms, 48 k-points, with a search for the band edges over many further k-points): 9 s on 16 vCPUs (AMD EPYC).", "Together these used 8.4 vCPU-minutes."]}}